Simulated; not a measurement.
{"formula": "Al2O3", "space_group": "R-3c", "property": "an insulator's quasiparticle gap, as photoemission measures it", "method": {"name": "G₀W₀, starting from the crystal as relaxed in r²SCAN", "program": "dft", "settings": {"start": "r²SCAN"}, "as_run": ["G₀W₀ from r²SCAN, by the DFT code, on the structure that r²SCAN relaxed in the DFT code, with the screening's full dependence on frequency and without spin–orbit coupling or phonons."], "by_quantity": ["band gap, least direct gap: G₀W₀ from r²SCAN"], "in_general": "One step of many-body perturbation theory corrects a starting functional's band edges for screened exchange and correlation. Excitons, phonons and spin–orbit coupling, which usually lower absorption edges, are left out. Started from r²SCAN it averaged 0.1 eV above 24 simple solids' measured gaps, and started from HSE06 0.3, scattering by 0.2. From r²SCAN, shallow filled d levels left gaps too narrow, by 1.4 eV in CuCl and 0.5 in ZnO, probably partly because our basis is incomplete. The DFT code calculates the quasiparticle levels. Our own scripts extrapolate them in plane waves and k-points, interpolate the corrections onto the crystal's denser bands, and for heavy atoms may estimate spin–orbit coupling from its effect in r²SCAN.", "caveats": ["Leaving out phonons usually makes such a gap too wide, but G₀W₀ itself can fall short here, and the two errors then partly cancel: against measured gaps with the phonons' narrowing removed, G₀W₀ from r²SCAN was 0.3 eV too narrow in MgO and 0.9 in LiF."]}, "notes": ["G₀W₀ from r²SCAN, by the DFT code, on the structure that r²SCAN relaxed in the DFT code, with the screening's full dependence on frequency and without spin–orbit coupling or phonons.", "Leaving out phonons usually makes such a gap too wide, but G₀W₀ itself can fall short here, and the two errors then partly cancel: against measured gaps with the phonons' narrowing removed, G₀W₀ from r²SCAN was 0.3 eV too narrow in MgO and 0.9 in LiF."], "structure": {"cell": {"a": 4.759, "c": 12.995}, "sites": [["Al", "12c", 0, 0, 0.1481], ["O", "18e", 0.3064, 0, 0.25]], "relaxed_in": "r²SCAN", "starting_structure": "a measured one from the Crystallography Open Database"}, "values": {"band_gap_by_G₀W₀_from_r²SCAN_in_eV": 9.64, "least_direct_gap_by_G₀W₀_from_r²SCAN_in_eV": 9.64, "excess_of_the_least_direct_gap_over_the_band_gap_by_G₀W₀_from_r²SCAN_in_eV": 0}, "notes_on_the_results": {"notes": ["Band gap by G₀W₀: 9.64 eV, direct, at Γ. Other k-points, in another valley or along a flat band, lie so near an edge in energy that whether the gap is direct is too close to tell. Taken at face value, the valence band is 0.05 eV lower at a point near k = (0.11, 0.11, 0) than at Γ. Here k is in the reciprocal axes of the conventional cell.", "In r²SCAN, G₀W₀'s two edge states lie 7.14 eV apart. With bare exact exchange in place of r²SCAN's exchange and correlation they would lie 17.2 eV apart, so screening takes back 7.5 eV. The quasiparticles' weights Z are 0.82 at the top and 0.86 at the bottom.", "Convergence: 64 k-points, with the screening and the empty bands cut off at 100 eV, give an unconverged 9.21 eV. Extrapolating the mesh, from 27 and 64 points, changes that by −0.02 eV. Extrapolating the basis, by runs with harder PAW files and cutoffs of up to 400 eV on a coarser mesh, and by a remainder that is fitted to higher cutoffs in small cells, changes it by +0.45 eV. The numerical error is about ±0.06 eV, mostly from the basis."], "on_the_method": {"caveats": ["The numerical error is about ±0.06 eV, mostly from the basis."], "uncertainty_of_the_calculation": {"band gap": "0.06 eV"}}}, "run_times": {"this_calculation": ["G₀W₀@r²SCAN quasiparticle energies with their ground state, 5 runs (10 atoms): from 16 s (2×2×2 k-mesh, 217 bands, 100 eV screening cutoff) to 5.2 min (2×2×2 k-mesh, 849 bands, 260 eV screening cutoff) on 4 vCPUs (Intel Xeon), summing to 11 min.", "G₀W₀@r²SCAN quasiparticle energies with their ground state (10 atoms, 2×2×2 k-mesh, 1,583 bands, 400 eV screening cutoff): 7.6 min on 16 vCPUs (Intel Xeon).", "r²SCAN single point with band energies (10 atoms, 100 k-points, bands at 14 k-points): 3 s on 4 vCPUs (Intel Xeon).", "Together these used 2.7 vCPU-hours."]}}